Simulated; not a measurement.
{"formula": "NdMoO4Br", "space_group": "P-1", "property": "point defect", "of": {"defect": "Mo on Nd's site", "site": ["Nd", "2i", 0.1032, 0.3577, 0.2319]}, "method": {"name": "r²SCAN supercell at one k-point, searched from several starting structures in PBEsol, relaxed in VASP, given its energies by single points in our DFT code, corrected for its size, and set against HSE06's band edges", "program": "VASP 6.6.1 for the supercells' structures, with our DFT code for their energies, our DFT code for the band edges and the permittivity, and pydefect 0.10.1 for the correction", "known_error": "This sort of defect wasn't checked systematically, but donors' levels deeper than 0.1 eV were 0.4 eV from measured ones on average, and anion vacancies' 0.6 eV; formation energies were 0.5 eV off for Schottky and Frenkel pairs, nearly all in halides, and a like calculation of neutral oxygen vacancies was 0.8 eV off. All those tests but the oxygen vacancies' had VASP's energies for the supercells, and not our DFT code's. The cells weren't relaxed again in our DFT code, which would usually change the energies only slightly. A capture's relaxation and emission peak are more sensitive to that."}, "notes": ["Aligned by the mean electrostatic potential, HSE06's valence-band top lies 0.41 eV below r²SCAN's, and its conduction-band bottom 0.33 eV above r²SCAN's, whose gap is 2.32 eV with the supercell's settings. The 4f electrons of Nd are held in the core, so any band edge, level or trapping that they would bring is left out. Unless it is said below, a deep level stays put while those edges move, so its depth changes by that edge's shift.", "The competing phases have Nd only as trivalent, so a real phase with another valence could raise the defect's least cost.", "Br₂ and O₂ are taken as no richer than at 1000 K and 1 bar, and all else is at 0 K.", "The remaining notes are on the crystal's structure and ground state.", "Nd is calculated as trivalent, with its 4f electrons held in the core, so their moment and levels are left out. Its PAW file is pslibrary's, regenerated with an added f projector that was set by agreement with VASP.", "The gap in r²SCAN is usually too narrow, but the 4f levels that are left out, above all Pr's and Tb's, can really lie inside a wide gap, and make the real one narrower still."], "caution": "Some of these results are doubtful; see the notes after them.", "structure": {"cell": {"a": 6.975, "b": 7.435, "c": 11.295, "alpha": 106.49, "beta": 106.85, "gamma": 92.25}, "sites": [["Nd", "2i", 0.1032, 0.3577, 0.2319], ["Nd", "2i", 0.1428, 0.1256, 0.731], ["Mo", "2i", 0.2343, 0.8191, 0.1341], ["Mo", "2i", 0.2745, 0.5895, 0.6314], ["O", "2i", 0.109, 0.021, 0.1794], ["O", "2i", 0.1246, 0.6628, 0.1994], ["O", "2i", 0.1635, 0.7932, 0.6972], ["O", "2i", 0.1761, 0.7326, 0.9652], ["O", "2i", 0.1815, 0.509, 0.4612], ["O", "2i", 0.19, 0.4295, 0.7025], ["O", "2i", 0.4629, 0.3683, 0.3218], ["O", "2i", 0.4957, 0.8685, 0.2066], ["Br", "2i", 0.2449, 0.0338, 0.4827], ["Br", "2i", 0.3056, 0.288, 0.0196]], "relaxed_in": "r²SCAN", "starting_structure": "a calculated one from the Materials Project"}, "values": {"host_band_gap_eV": 3.06, "stable_charges": [3, 2, 1, 0, -1], "further_charges_may_be_stable": true, "transition_levels": [{"charges": "+3/+2", "above_valence_band_eV": 0.07, "below_conduction_band_eV": 2.99}, {"charges": "+2/+1", "above_valence_band_eV": 0.88, "below_conduction_band_eV": 2.18}, {"charges": "+1/0", "above_valence_band_eV": 1.17, "below_conduction_band_eV": 1.89}, {"charges": "0/-1", "above_valence_band_eV": 2.67, "below_conduction_band_eV": 0.39}], "formation_energy_with_fermi_level_at_valence_band_top_eV": {"+3": 0.31, "+2": 0.38, "+1": 1.27, "0": 2.44, "-1": 5.11}, "formation_energy_with_fermi_level_in_mid_gap_eV": 2.44, "growth_for_these_energies": {"favours_the_defect": "most", "chemical_potentials_from_elements_at_0_K_eV": {"Mo": -1.25, "Nd": -5.91}, "in_equilibrium_with": ["Br₂ gas at 1000 K and 1 bar", "solid MoO₂ from the Materials Project"]}, "opposite_growth": {"chemical_potentials_from_elements_at_0_K_eV": {"Mo": -1.31, "Nd": -5.91}, "in_equilibrium_with": ["Br₂ gas at 1000 K and 1 bar", "solid Nd₂Mo₃O₁₂ from the Materials Project", "solid NdOBr from the Materials Project"], "adds_to_formation_energy_eV": 0.07}, "unpaired_electrons_outside_4f_shells": {"+3": 0, "+2": 1, "+1": 2, "0": 3, "-1": 4}, "capture_of_a_carrier": {"charge_before": 1, "captures": "electron", "zero_phonon_line_eV": 1.89, "relaxation_energy_eV": 0.78, "mean_phonon_energy_meV": 62, "huang_rhys_factor": null, "classical_barrier_to_nonradiative_capture_eV": 0.4, "emission_peak_if_radiative_eV": 1.11, "emission_width_at_300_K_eV": 0.57}}, "ground_state": {"method": "r²SCAN", "program": "our DFT code", "energy_above_hull_meV_per_atom": 0, "magnetic_order_without_4f_moments": "none"}, "notes_on_the_results": {"notes": ["Charges from +3 to −3 were calculated, in a supercell of 56 atoms whose images lie 10.0 Å apart. There, at one mean-value k-point, away from Γ, VASP relaxed 33 defect structures with PBEsol, and then, with r²SCAN, the best at each charge that the defect held. A relaxation stops, often at its first step in the second functional, once it is predicted to gain under 4 meV more in the first or 8 meV in the second, and that gain is counted. One that runs out of steps may have up to 50 meV left. The size correction (after Kumagai and Oba) uses a static permittivity of 8.5 to 10.4 by axis. Of two sites it is on the one that is lowest at a charge of +3, by 0.59 eV in PBEsol. Its other charges were started only there, and on another site its levels may differ.", "The formation energies and levels are from single points in our DFT code with r²SCAN, at the same k-point, on the structures that VASP relaxed: the perfect cell's and the defect's at charges of +3, +2, +1, 0, −1, −2 and −3. The elements' energies are our DFT code's too, as the chemical potentials are. The structures, the spins, the orbitals that decide which states count and the relaxation that follows a capture are VASP's. So are r²SCAN's own gap and band edges above, and the energy by which the perfect crystal traps a carrier, which therefore compares only roughly with the energies here. Our DFT code holds the 4f electrons of Nd in the core too, with an f projector that was set by agreement with VASP.", "It isn't clear whether one of its orbitals shifts with a band edge from r²SCAN to HSE06, which leaves its level (−1/−2) unsettled.", "At a charge of +3, it has 5 O at 1.77 to 1.98 Å and 1 Br at 2.75 Å, where Nd had 7 O at 2.39 to 2.78 Å and 1 Br at 3.05 Å (of which 2 O are now 3.25 to 3.52 Å away), and lies 0.5 Å off the site, and one Br atom has moved 1.2 Å towards the defect's site. At a charge of +2, with one unpaired electron and 77% of the atoms' spin on one Mo, it has 5 O at 1.79 to 2.06 Å and 1 Br at 2.75 Å, where Nd had 7 O at 2.39 to 2.78 Å and 1 Br at 3.05 Å (of which 2 O are now 3.19 to 3.46 Å away), and lies 0.4 Å off the site, and one Br atom has moved 1.1 Å towards the defect's site. At a charge of +1, with two unpaired electrons and 81% of the atoms' spin on one Mo, it has 5 O at 1.97 to 2.15 Å and 1 Br at 2.69 Å, where Nd had 7 O at 2.39 to 2.78 Å and 1 Br at 3.05 Å (of which 2 O are now 3.17 to 3.44 Å away), and lies 0.4 Å off the site, and one Br atom has moved 0.8 Å towards the defect's site. At a charge of 0, with three unpaired electrons and 84% of the atoms' spin on one Mo, it has 5 O at 2.06 to 2.23 Å and 1 Br at 2.63 Å, where Nd had 7 O at 2.39 to 2.78 Å and 1 Br at 3.05 Å (of which 2 O are now 3.22 to 3.54 Å away), and lies 0.5 Å off the site. At a charge of −1, with four unpaired electrons and 63% of the atoms' spin on one Mo, it has 5 O at 2.05 to 2.24 Å and 1 Br at 2.61 Å, where Nd had 7 O at 2.39 to 2.78 Å and 1 Br at 3.05 Å (of which 2 O are now 3.28 to 3.52 Å away), and lies 0.5 Å off the site.", "At a charge of +1 the defect can capture an electron from the conduction-band bottom, which frees 1.89 eV. The atoms then move, by 4.5 amu^½ Å in mass-weighted distance, and give 0.78 eV to phonons, so the emission peaks at 1.11 eV. Of that relaxation, 0.26 eV is the correction for the cell's size, mostly for the ions' polarisation beyond it. The motion and its forces are only those within the cell. By the forces that set off that motion, the phonons' mean energy is 62 meV, and so the Huang–Rhys factor is 13. That makes the band 0.52 eV wide at half its height in the cold, and 0.57 eV at 300 K. The two states' parabolas cross 0.40 eV up, which is the classical barrier to capture without light. Any error in HSE06's gap passes into these energies. Stiff modes rule the phonons' mean energy, and far softer ones the atoms' motion, so that Huang–Rhys factor can't be trusted. This isn't the light of a transition within Mo's own d or f shells, which wasn't calculated. The electron is taken from its band's edge, though by this method it first traps itself in this crystal, by 0.67 eV, which would lower the zero-phonon line by as much. In our tests in GaN, this method's emission peaks were 0.15 to 0.9 eV too low.", "At a charge of +1 at least one starting structure didn't settle, or rearranged the whole cell, and is left out. Where Mo has a partly filled d or f shell, its levels are less sure, since r²SCAN misplaces such a shell. That near the valence-band top, and at so high a charge, (+3/+2) may not lie in the gap at all, given the error of the correction for the cell's size.", "The energy at a charge of −2 turns on whether one of its orbitals shifts with a band edge from r²SCAN to HSE06, so neither that nor its levels are settled. Whether a charge more negative than −1 is stable isn't known, since that turns on an energy that this method can't give.", "These numbers aren't settled, and are only for information. With the Fermi level at the valence-band top, the formation energy came out at 8.14 eV at a charge of −2 and 12.24 eV at −3. Counted from the valence-band top, the runs put the level (−1/−2) at 3.03 eV.", "The level (+3/+2) lies inside r²SCAN's own valence band, and would leave the gap if it moved with that edge to HSE06's. By this method, the last hole at a charge of +3 and +2 is bound hardly more deeply, if at all, than one that traps itself in the perfect crystal, which gains 0.77 eV with its self-interaction avoided. So it may belong or pass to the host, and those charges may not be stable. By this method, the last electron at a charge of −1 is bound hardly more deeply, if at all, than one that traps itself in the perfect crystal, which gains 0.67 eV with its self-interaction avoided. So it may belong or pass to the host, and that charge may not be stable. Each charge's spin was chosen at a k-point that splits degenerate levels, and in PBEsol unless another came close there, so a higher one may be the true one. Only the nearest neighbours are listed, so longer bonds may be left out. In such a compound of Mo, HSE06's gap may be too wide as well as too narrow, and the levels' depths err with it. The edges' error also passes into the formation energies of charged states, and of those with a shallow or localised carrier.", "Another form of this crystal is 2 meV per atom lower, so this one may be unstable to a distortion that this supercell can't hold."]}, "run_times": {"this_property": ["Our DFT code, r²SCAN single point (28 atoms, 24 k-points): 8 s on 16 vCPUs (AMD EPYC).", "Our DFT code, HSE06 single point with band energies (28 atoms, 24 k-points, bands at 3 k-points): 5.3 min on 32 vCPUs (Intel Xeon).", "Our DFT code, r²SCAN single point with band energies (28 atoms, 48 k-points, bands at 4 k-points): 14 s on 16 vCPUs (AMD EPYC).", "Our DFT code, r²SCAN DFPT Γ-point phonons, permittivity and Born charges with their ground state (28 atoms, 36 k-points, 144-point k-mesh for the field's response in a reduced basis): 98 min on 16 vCPUs (AMD EPYC).", "pydefect, finite-size charge corrections, 38 runs: 2 to 3 s each on 4 vCPUs, summing to 85 s.", "Our DFT code, r²SCAN single point, 8 runs (56 atoms, 1 k-point): from 6 s to 37 s (spin-polarised) on 16 vCPUs (Intel Xeon), summing to 3.2 min.", "Its runs, timed or not, include those on the perfect crystal, and any on an element, but not those behind its hull of competing phases."]}}